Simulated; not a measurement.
{"formula": "Ag2GeF6", "space_group": "P2_1/c", "property": "large polarons", "method": {"name": "r²SCAN, by Fröhlich's model and Feynman's solution of it, from the band masses, the Born charges and the vibrations at Γ", "program": "dft", "known_error": "In our tests on six simple semiconductors and halides, the electrons' coupling lay within 20% of the value that follows from measurements in five (listed by Devreese, arXiv:cond-mat/0004497) and was half of it in CuCl (whose measured phonon we took from memory), and holes, edges of d or f bands and compounds of Pb, Bi or Po weren't tested."}, "notes": ["Masses are in electron masses, at the polar phonons' energy from each band edge, and α is the Fröhlich coupling. The model leaves out short-range forces, which can trap a carrier whatever its α.", "Here k is in the reciprocal vectors of the cell that is given.", "The remaining notes are on the crystal's structure and ground state.", "The crystal lies 6 meV per atom above another structure of this formula, one from Alexandria in space group P2_1/c too but with its atoms arranged differently.", "r²SCAN puts Cu's and Ag's filled d levels too high, so such a compound's gap is typically 1 to 2 eV too narrow, and can close."], "caution": "Some of these results are doubtful; see the notes after them.", "structure": {"cell": {"a": 5.76, "b": 5.705, "c": 9.539, "beta": 125.2}, "sites": [["Ag", "4e", 0.2754, 0.0441, 0.761], ["Ge", "2a", 0, 0, 0], ["F", "4e", 0.1223, 0.0342, 0.2206], ["F", "4e", 0.2257, 0.7463, 0.0575], ["F", "4e", 0.2872, 0.1852, 0.0399]], "relaxed_in": "r²SCAN", "starting_structure": "a calculated one from the Alexandria database"}, "values": {"electron_frohlich_coupling": 3.98, "electron_polaron_binding_meV": 139, "electron_polaron_mass_m_e": 1.3, "hole_frohlich_coupling": 19.7, "hole_polaron_binding_meV": null, "hole_polaron_mass_m_e": null, "mean_longitudinal_polar_phonon_meV": 33}, "ground_state": {"method": "r²SCAN", "program": "dft", "energy_above_hull_meV_per_atom": 6, "magnetic_order": "none"}, "notes_on_the_results": {"notes": ["ε∞ is 2.40 and ε₀ is 6.13, and 1/ε∞ − 1/ε₀, as a mean over directions, is 0.253. The longitudinal polar modes that screen most lie between 16 and 77 meV. One mean stands for them only roughly.", "Electrons, at Γ: the conductivity mass is 0.53, and α uses ⟨√m⟩² = 0.53. Summed over the polar modes, α is 3.98, and with a mean phonon of 33 meV the length √(ħ/2mω) is 14.8 Å. The polaron is bound by 139 meV, and its mass is 1.3.", "Holes, at the zone-boundary point k = (0.5, 0, 0): the conductivity mass is 12, and α uses ⟨√m⟩² = 13. Summed over the polar modes, α is 19.70, and with a mean phonon of 33 meV the length √(ħ/2mω) is 3.0 Å. The polaron is bound by 1460 meV, and its mass is 48000. With the band's anisotropy, the coupling is taken to add to the polaron's mass as α = 21.76 would in a round band. By direction and band, the masses run from about 6.8 to 24 or more, so one mass stands for them only roughly. The polaron's binding and mass count as no value, since so strongly coupled a carrier may well trap itself and hop, which a large polaron's model doesn't describe."]}, "run_times": {"this_property": ["r²SCAN DFPT Γ-point phonons, permittivity and Born charges with their ground state (18 atoms, 60 k-points, further k-points of its own for the field's response): 90 s on 16 vCPUs (AMD EPYC).", "r²SCAN single point with band energies, 2 runs (18 atoms, 36 k-points, bands at 105 k-points): 9 to 12 s each on 16 vCPUs (AMD EPYC).", "Together these used 30 vCPU-minutes."]}}